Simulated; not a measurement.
{"material": "amorphous SiO₂/largely crystalline HfO₂ with an oxide layer of 50% Li and 50% Ta", "family": "dipole layers between amorphous silica and largely crystalline hafnia", "design": {"dopant": "Li", "codopant": "Ta", "share": 50}, "added_cations_1e14_per_cm2": {"Li": 3.63, "Ta": 3.63}, "method": "Learned potentials made this structure. NEP89 quenched the two films, and PET-MAD relaxed them, and then, with every mass set to 25 u, melted the middle of the stack at 5000 K, held it at 3200 K for 4.5 ps, cooled it to 1400 K in 9 ps and then to 100 K, and relaxed it. r²SCAN at 500 eV (PAW, Γ point, dipole correction) then relaxed it for up to 12 steps, towards 0.12 eV/Å. Atoms tagged 0 stayed where the potentials put them, and those tagged 2 moved as one body. The undoped stacks' and crystalline oxides' values were calculated beforehand in the DFT code, with the same PAW files. A threshold shift is the vacuum step of a blank, which is the same stack with a layer of HfO₂, less this stack's.", "check_against_measurements": "This method missed its check: for six elements, differences between mean shifts were 0.32 V off, where 0.25 was allowed and predicting no change gives 0.44. That supports a large change's direction, and not its size. The other quantities are unchecked. No measured shift was compared for Li.", "limits": "There is no silicon channel, gate metal or fixed charge, and the layer was put at the interface by hand. The potentials have no explicit long-range electrostatics. PET-MAD's energies favour large dipoles more than r²SCAN's do, so it probably exaggerates differences between layers. The slab's free faces can set its gap. The melt's height is fixed by an assumed volume for each oxide, which the added thickness mostly repeats.", "note": "This is one small glass. Its step scatters from glass to glass by 0.6 to 1.2 V, depending on the layer, so only the mean of many is a prediction. A state's shares are as the DFT code divides it among the atoms, and another division would give other shares.", "zero_of_the_shifts": "The blank only adds HfO₂ to HfO₂, which should shift nothing, yet its vacuum step lies 0.26 ± 0.05 V from that of the stack with no layer, for an unknown cause. So the zero of these shifts is unsure by about that much, and those from the blank were mostly more negative than the measured ones.", "threshold_shift_of_all_cells_V": {"mean": -0.584, "standard_error": 0.069, "cells": 128, "mean_from_the_stack_with_no_layer": -0.319}, "r2SCAN": {"vacuum_step_hafnia_less_silica_eV": -0.167, "slab_gap_eV": 4.09, "highest_filled_state_shares": {"O": 0.95, "Si": 0.0, "Hf": 0.04, "Ta": 0.0, "Li": 0.0}, "lowest_empty_state_shares": {"O": 0.35, "Si": 0.0, "Hf": 0.3, "Ta": 0.35, "Li": 0.0}, "threshold_shift_V": -1.255, "largest_force_left_eV_per_angstrom": 0.055, "dopants": {"Li": {"effective_coordination_number": 2.8, "oxygen_bond_angstrom": 1.883, "share_of_its_oxygens_on_Si": 0.67, "share_of_its_oxygens_on_Hf": 0.22}, "Ta": {"effective_coordination_number": 4.41, "oxygen_bond_angstrom": 1.903, "share_of_its_oxygens_on_Si": 0.2, "share_of_its_oxygens_on_Hf": 0.8}}, "Si_O_Si_bridges": 43, "oxygens_on_one_Si": 10, "O_O_bonds": 0}, "structure_from_the_learned_potentials": {"cell_angstrom": [10.5, 10.5, 29.0], "elements": "O O Si O O O O O O Si Si O Si Si Si O O O Si O O O Si O O O Si Si O O Si O O O Si O Si O O Si O O O O O Si O Si O Si Si O O Si Si Si O O O O O Si O O O O Si Si O O O O Hf Hf O Hf O O Hf O Hf O O Hf Hf O Hf O Hf O O O O O O Hf O O O O O Hf O Hf O O Hf Hf O O Hf O O O O O O O O O Hf O O O O Hf O O Hf Hf Hf O O Hf O Hf Hf O O O O O Hf O O Ta O Li O O O Li Li O Ta O O Ta Li O Ta O O O", "tags": "10000100011111010100010000011110100100011101110110011100100100010010101011121212111122212122221111112211112121212221212212112212111122222222112211111111111111111111", "positions_angstrom": [[5.186, 4.319, 10.344], [2.27, 1.735, 8.604], [4.449, 5.534, 6.406], [8.019, 7.15, 5.413], [8.524, 3.012, 6.638], [9.995, 6.333, 10.755], [5.318, 6.712, 5.665], [0.569, 9.319, 8.853], [6.514, 10.289, 7.904], [3.204, 0.853, 9.672], [2.684, 7.246, 12.306], [5.855, 8.601, 9.997], [2.642, 2.064, 12.456], [4.968, 9.311, 16.552], [6.81, 8.898, 8.721], [9.571, 2.077, 16.042], [5.598, 1.404, 6.04], [8.349, 8.982, 9.378], [6.651, 0.181, 6.305], [6.735, 7.722, 7.611], [9.37, 0.597, 8.057], [9.057, 1.376, 13.134], [8.494, 4.187, 7.75], [1.124, 5.967, 8.529], [9.398, 8.479, 7.104], [2.342, 7.92, 7.382], [1.857, 1.486, 7.016], [10.11, 3.272, 10.267], [4.835, 1.039, 9.978], [9.853, 5.913, 19.806], [8.799, 1.816, 11.61], [7.057, 4.287, 8.451], [5.786, 4.86, 12.73], [2.818, 5.676, 6.312], [5.484, 4.293, 8.795], [3.408, 3.489, 12.077], [4.62, 2.615, 6.538], [8.17, 0.663, 5.869], [8.886, 5.684, 7.334], [5.234, 8.657, 11.519], [4.062, 9.678, 15.349], [5.978, 7.527, 12.427], [1.88, 10.378, 6.784], [3.632, 8.477, 11.707], [10.082, 1.653, 10.574], [0.887, 5.818, 10.162], [4.791, 5.529, 8.001], [4.974, 3.774, 11.858], [5.617, 10.161, 12.076], [1.972, 9.331, 8.017], [1.638, 6.504, 7.062], [8.902, 3.501, 11.438], [3.386, 1.291, 13.598], [5.35, 6.299, 13.357], [9.27, 1.555, 6.734], [6.573, 7.714, 5.991], [2.125, 6.504, 10.975], [0.367, 1.914, 6.457], [4.869, 4.063, 5.806], [7.505, 1.088, 10.904], [4.868, 2.918, 8.14], [9.285, 6.987, 6.452], [3.149, 9.836, 9.009], [5.865, 6.289, 14.866], [9.59, 3.572, 8.778], [6.321, 9.27, 5.519], [5.897, 1.044, 11.214], [9.541, 9.507, 8.36], [2.529, 1.146, 11.087], [3.066, 2.214, 6.218], [0.908, 4.189, 10.498], [0.346, 6.641, 6.06], [4.902, 4.504, 19.364], [6.319, 1.706, 18.304], [1.306, 0.306, 17.953], [3.077, 0.764, 22.05], [5.646, 5.453, 17.478], [8.327, 9.856, 21.571], [4.764, 9.478, 19.569], [6.576, 7.451, 23.584], [9.97, 7.124, 18.095], [10.057, 8.595, 19.681], [6.496, 8.46, 19.435], [10.037, 1.622, 18.063], [10.077, 6.012, 22.061], [3.073, 4.638, 23.534], [8.33, 3.347, 23.157], [8.25, 5.877, 17.627], [4.828, 8.599, 23.155], [6.737, 3.297, 19.425], [1.328, 7.128, 21.768], [4.826, 1.882, 21.764], [4.827, 7.13, 21.766], [3.075, 9.888, 23.518], [3.118, 8.401, 19.719], [8.302, 9.721, 19.46], [0.908, 0.316, 14.809], [6.456, 0.443, 19.973], [6.551, 5.819, 19.86], [7.77, 4.315, 15.216], [10.075, 7.45, 23.584], [3.077, 6.011, 22.061], [3.059, 0.452, 19.865], [8.268, 4.725, 19.43], [4.373, 2.54, 18.985], [9.971, 0.629, 19.877], [6.576, 6.014, 22.058], [2.672, 4.1, 15.989], [10.081, 2.197, 23.577], [9.196, 3.471, 18.114], [8.327, 8.602, 23.156], [6.45, 8.746, 16.333], [8.332, 4.606, 21.578], [1.331, 1.882, 21.759], [1.322, 9.853, 21.57], [4.516, 8.038, 17.624], [6.579, 9.894, 23.527], [1.39, 7.795, 18.145], [4.832, 9.854, 21.572], [10.082, 4.64, 23.535], [1.368, 9.438, 19.503], [3.077, 2.194, 23.584], [0.33, 5.591, 16.912], [2.517, 6.263, 15.897], [4.823, 4.604, 21.578], [4.826, 3.347, 23.159], [0.866, 3.481, 15.267], [6.578, 4.64, 23.529], [3.012, 6.72, 18.093], [6.722, 7.337, 17.749], [9.55, 4.254, 16.13], [3.245, 4.632, 17.809], [8.326, 7.13, 21.766], [10.079, 0.762, 22.051], [6.577, 2.2, 23.58], [1.327, 8.597, 23.155], [6.577, 0.765, 22.052], [3.08, 7.448, 23.587], [10.076, 9.892, 23.526], [8.328, 1.881, 21.764], [3.486, 5.878, 19.868], [6.121, 2.788, 16.668], [1.33, 3.346, 23.157], [1.327, 4.602, 21.576], [2.946, 2.1, 16.56], [6.006, 4.492, 15.83], [1.116, 2.452, 12.876], [8.862, 7.652, 10.715], [5.731, 2.359, 12.121], [10.064, 5.592, 14.374], [3.746, 6.351, 13.142], [4.609, 0.017, 13.796], [9.608, 5.216, 12.457], [8.433, 8.41, 17.889], [0.802, 6.81, 15.074], [4.961, 0.036, 17.748], [10.352, 7.997, 16.013], [0.068, 1.77, 14.35], [2.764, 0.542, 15.193], [8.142, 0.746, 18.056], [2.671, 1.774, 18.367], [1.509, 7.564, 13.386], [4.365, 4.04, 15.01], [1.196, 2.773, 18.706]]}, "structure_after_r2SCAN": {"cell_angstrom": [10.5, 10.5, 29.0], "elements": "O O Si O O O O O O Si Si O Si Si Si O O O Si O O O Si O O O Si Si O O Si O O O Si O Si O O Si O O O O O Si O Si O Si Si O O Si Si Si O O O O O Si O O O O Si Si O O O O Hf Hf O Hf O O Hf O Hf O O Hf Hf O Hf O Hf O O O O O O Hf O O O O O Hf O Hf O O Hf Hf O O Hf O O O O O O O O O Hf O O O O Hf O O Hf Hf Hf O O Hf O Hf Hf O O O O O Hf O O Ta O Li O O O Li Li O Ta O O Ta Li O Ta O O O", "tags": "10000100011111010100010000011110100100011101110110011100100100010010101011121212111122212122221111112211112121212221212212112212111122222222112211111111111111111111", "positions_angstrom": [[5.221, 4.369, 10.347], [2.27, 1.735, 8.604], [4.449, 5.534, 6.406], [8.019, 7.15, 5.413], [8.524, 3.012, 6.638], [10.013, 6.318, 10.722], [5.318, 6.712, 5.665], [0.569, 9.319, 8.853], [6.514, 10.289, 7.904], [3.178, 0.845, 9.667], [2.659, 7.257, 12.256], [5.85, 8.602, 9.988], [2.58, 2.093, 12.373], [4.578, 9.229, 16.235], [6.81, 8.898, 8.721], [9.402, 1.977, 15.808], [5.598, 1.404, 6.04], [8.356, 8.988, 9.38], [6.651, 0.181, 6.305], [6.735, 7.722, 7.611], [9.37, 0.597, 8.057], [8.933, 1.26, 12.957], [8.494, 4.187, 7.75], [1.124, 5.967, 8.529], [9.398, 8.479, 7.104], [2.342, 7.92, 7.382], [1.857, 1.486, 7.016], [10.122, 3.251, 10.249], [4.786, 1.078, 9.959], [9.496, 5.8, 19.486], [8.722, 1.786, 11.467], [7.057, 4.287, 8.451], [5.714, 4.896, 12.764], [2.818, 5.676, 6.312], [5.484, 4.293, 8.795], [3.368, 3.496, 11.942], [4.62, 2.615, 6.538], [8.17, 0.663, 5.869], [8.886, 5.684, 7.334], [5.215, 8.67, 11.504], [3.673, 9.545, 15.016], [5.954, 7.568, 12.45], [1.88, 10.378, 6.784], [3.609, 8.488, 11.652], [10.046, 1.624, 10.488], [0.91, 5.787, 10.156], [4.791, 5.529, 8.001], [4.943, 3.803, 11.842], [5.577, 10.19, 12.037], [1.972, 9.331, 8.017], [1.638, 6.504, 7.062], [8.868, 3.468, 11.366], [3.35, 1.393, 13.54], [5.316, 6.359, 13.39], [9.27, 1.555, 6.734], [6.573, 7.714, 5.991], [2.184, 6.454, 10.923], [0.367, 1.914, 6.457], [4.869, 4.063, 5.806], [7.424, 1.105, 10.742], [4.868, 2.918, 8.14], [9.285, 6.987, 6.452], [3.149, 9.836, 9.009], [5.855, 6.316, 14.911], [9.59, 3.572, 8.778], [6.321, 9.27, 5.519], [5.851, 1.074, 11.179], [9.541, 9.507, 8.36], [2.472, 1.093, 11.068], [3.066, 2.214, 6.218], [0.925, 4.155, 10.465], [0.346, 6.641, 6.06], [4.577, 4.382, 19.088], [5.986, 1.554, 18.032], [0.982, 0.195, 17.631], [2.738, 0.608, 21.733], [5.46, 5.183, 17.224], [7.988, 9.699, 21.254], [4.478, 9.292, 19.264], [6.237, 7.294, 23.267], [9.644, 7.02, 17.802], [9.705, 8.472, 19.348], [6.155, 8.267, 18.922], [9.725, 1.513, 17.814], [9.738, 5.855, 21.744], [2.734, 4.481, 23.218], [7.991, 3.191, 22.84], [7.984, 5.738, 17.233], [4.489, 8.442, 22.838], [6.436, 3.137, 19.092], [0.989, 6.971, 21.452], [4.487, 1.726, 21.447], [4.488, 6.974, 21.449], [2.736, 9.732, 23.201], [2.808, 8.264, 19.344], [7.945, 9.542, 19.107], [0.766, 0.249, 14.542], [6.116, 0.244, 19.643], [6.205, 5.644, 19.611], [7.557, 4.083, 14.908], [9.736, 7.294, 23.267], [2.738, 5.854, 21.744], [2.715, 0.305, 19.565], [7.905, 4.63, 19.121], [4.066, 2.403, 18.687], [9.667, 0.469, 19.573], [6.237, 5.858, 21.741], [2.45, 4.028, 15.715], [9.742, 2.041, 23.261], [8.914, 3.365, 17.853], [7.988, 8.445, 22.839], [6.114, 8.871, 15.949], [7.993, 4.45, 21.261], [0.992, 1.725, 21.442], [0.984, 9.697, 21.254], [4.222, 7.843, 17.173], [6.24, 9.737, 23.21], [1.056, 7.718, 17.826], [4.493, 9.698, 21.255], [9.743, 4.483, 23.218], [1.034, 9.326, 19.187], [2.738, 2.038, 23.267], [0.077, 5.546, 16.635], [2.247, 6.162, 15.643], [4.484, 4.447, 21.262], [4.487, 3.19, 22.842], [0.61, 3.478, 15.036], [6.238, 4.484, 23.212], [2.678, 6.628, 17.807], [6.424, 7.242, 17.086], [9.288, 4.18, 15.911], [2.998, 4.541, 17.521], [7.987, 6.974, 21.45], [9.74, 0.606, 21.734], [6.238, 2.044, 23.263], [0.988, 8.441, 22.839], [6.238, 0.608, 21.736], [2.74, 7.291, 23.27], [9.737, 9.735, 23.209], [7.989, 1.725, 21.448], [3.132, 5.746, 19.576], [5.835, 2.518, 16.306], [0.991, 3.19, 22.84], [0.988, 4.446, 21.259], [2.659, 2.032, 16.276], [5.816, 4.243, 15.59], [1.04, 2.46, 12.738], [9.174, 7.862, 10.82], [5.728, 2.395, 12.09], [9.769, 5.569, 14.122], [3.718, 6.433, 13.164], [4.479, 0.034, 13.682], [9.339, 5.206, 12.299], [8.108, 8.286, 17.478], [0.534, 6.744, 14.836], [4.514, -0.097, 17.462], [10.061, 7.956, 15.698], [-0.074, 1.715, 14.148], [2.559, 0.512, 14.978], [7.828, 0.622, 17.772], [2.363, 1.627, 18.071], [1.38, 7.538, 13.21], [4.155, 4.037, 14.74], [0.918, 2.652, 18.433]]}, "run_times": ["melt and quench of 2 cells with the learned potential PET-MAD, 64 runs (164 atoms): 1,994 to 6,087 s each on 4 vCPUs (AMD EPYC, Intel Xeon).", "r²SCAN relaxation, 128 runs (164 atoms): 133 to 857 s each on 16 vCPUs (AMD EPYC, Intel Xeon).", "HSE06 single point, 4 runs (164 atoms): 592 to 781 s each on 16 vCPUs (AMD EPYC, Intel Xeon)."]}